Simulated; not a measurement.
{"formula": "SrMgF4", "space_group": "P2_1", "property": "relaxed structure and ground state", "method": {"name": "PBEsol", "program": "dft", "in_general": "The crystal is relaxed with density functional theory in a plane-wave PAW code, using PBEsol, a GGA functional, with spin. DFT starts from a learned potential's guess (PET-MAD or PET-OMat) where that lies near the starting structure, and from the starting structure too where the guess goes far. A few collinear magnetic orders are tried wherever a moment survives, and the relaxation keeps the starting symmetry unless such an order lowers it. All this is at 0 K, for perfectly ordered crystals, without zero-point energy, spin–orbit coupling, a Hubbard U or long-range dispersion forces."}, "structure": {"cell": {"a": 7.505, "b": 16.852, "c": 7.774, "beta": 104.9}, "sites": [["Sr", "2a", 0.155, 0, 0.1622], ["Sr", "2a", 0.143, 0.6701, 0.6582], ["Sr", "2a", 0.1657, 0.3352, 0.6649], ["Sr", "2a", 0.182, 0.6817, 0.1675], ["Sr", "2a", 0.2112, 0.0189, 0.6829], ["Sr", "2a", 0.2309, 0.3555, 0.1823], ["Mg", "2a", 0.3269, 0.8604, 0.4564], ["Mg", "2a", 0.3276, 0.8577, 0.9558], ["Mg", "2a", 0.332, 0.1942, 0.9596], ["Mg", "2a", 0.3399, 0.1935, 0.4566], ["Mg", "2a", 0.3393, 0.5254, 0.4622], ["Mg", "2a", 0.3433, 0.5261, 0.9588], ["F", "2a", 0.0891, 0.9207, 0.8704], ["F", "2a", 0.0955, 0.5849, 0.3845], ["F", "2a", 0.0981, 0.9255, 0.4293], ["F", "2a", 0.0993, 0.2599, 0.9282], ["F", "2a", 0.1139, 0.2614, 0.3736], ["F", "2a", 0.1109, 0.59, 0.9152], ["F", "2a", 0.1598, 0.7657, 0.4287], ["F", "2a", 0.1705, 0.1005, 0.4005], ["F", "2a", 0.1706, 0.4341, 0.9014], ["F", "2a", 0.1796, 0.0983, 0.94], ["F", "2a", 0.2138, 0.4257, 0.448], ["F", "2a", 0.2124, 0.7556, 0.9083], ["F", "2a", 0.27, 0.1918, 0.6907], ["F", "2a", 0.2727, 0.8593, 0.1929], ["F", "2a", 0.3347, 0.5501, 0.7094], ["F", "2a", 0.3479, 0.505, 0.2113], ["F", "2a", 0.3832, 0.8726, 0.7193], ["F", "2a", 0.3826, 0.2092, 0.219], ["F", "2a", 0.4184, 0.9741, 0.4525], ["F", "2a", 0.4224, 0.9694, 0.0071], ["F", "2a", 0.4285, 0.3072, 0.948], ["F", "2a", 0.4337, 0.6351, 0.4416], ["F", "2a", 0.4512, 0.2993, 0.5277], ["F", "2a", 0.452, 0.631, 0.044]], "relaxed_in": "PBEsol", "starting_structure": "a measured one from the Crystallography Open Database", "before_relaxation": {"space_group": "P2_1", "cell": {"a": 7.493, "b": 16.925, "c": 7.825, "beta": 105.04}, "sites": [["Sr", "2a", 0.1619, 0, 0.1651], ["Sr", "2a", 0.1635, 0.6701, 0.6649], ["Sr", "2a", 0.1692, 0.3342, 0.6655], ["Sr", "2a", 0.1836, 0.6773, 0.1689], ["Sr", "2a", 0.2084, 0.0159, 0.6802], ["Sr", "2a", 0.2217, 0.3509, 0.1805], ["Mg", "2a", 0.329, 0.8571, 0.4579], ["Mg", "2a", 0.3296, 0.8553, 0.9568], ["Mg", "2a", 0.3317, 0.1908, 0.9597], ["Mg", "2a", 0.3367, 0.1904, 0.4568], ["Mg", "2a", 0.3366, 0.5228, 0.4621], ["Mg", "2a", 0.3408, 0.523, 0.9577], ["F", "2a", 0.0934, 0.9186, 0.8749], ["F", "2a", 0.0952, 0.5835, 0.3906], ["F", "2a", 0.0993, 0.922, 0.4246], ["F", "2a", 0.1006, 0.2561, 0.9221], ["F", "2a", 0.1079, 0.2565, 0.3804], ["F", "2a", 0.1103, 0.5874, 0.9095], ["F", "2a", 0.1631, 0.7637, 0.4274], ["F", "2a", 0.1717, 0.0972, 0.4035], ["F", "2a", 0.1715, 0.4314, 0.9036], ["F", "2a", 0.1778, 0.0958, 0.9344], ["F", "2a", 0.2035, 0.4248, 0.4416], ["F", "2a", 0.2036, 0.7564, 0.9114], ["F", "2a", 0.2838, 0.1893, 0.6962], ["F", "2a", 0.2872, 0.8586, 0.1963], ["F", "2a", 0.3337, 0.5418, 0.7102], ["F", "2a", 0.3437, 0.5101, 0.2099], ["F", "2a", 0.3753, 0.867, 0.719], ["F", "2a", 0.3776, 0.2042, 0.2174], ["F", "2a", 0.4252, 0.97, 0.4613], ["F", "2a", 0.4286, 0.966, 0.0008], ["F", "2a", 0.4302, 0.3029, 0.9537], ["F", "2a", 0.4351, 0.6329, 0.4534], ["F", "2a", 0.4467, 0.297, 0.5192], ["F", "2a", 0.4481, 0.6293, 0.0251]]}}, "values": {"volume_Å3_per_atom": 13.2, "density_g_per_cm3": 3.94, "formation_energy_eV_per_atom": -3.723, "band_gap_eV": 6.78, "least_direct_gap_eV": 6.78, "magnetic_order": "none"}, "measured": ["Measured at 298 K: a = 7.493 Å, b = 16.925 Å, c = 7.825 Å and β = 105.04° (Ishizawa et al., Acta Crystallographica C, 2001; COD 2012071). The relaxed volume is 0.9% smaller. In the measured cell, the relaxed fractional coordinates put every atom within 0.16 Å of its measured place."], "notes_on_the_results": {"notes": ["Relaxed SrMgF₄: space group P2_1, 72 atoms in the primitive cell, 13.20 Å³ per atom, 3.94 g/cm³", "Neighbours: Sr1 and Sr3 have 9 F at 2.37 to 2.70 Å. Sr2 has 7 F at 2.37 to 2.56 Å [1 more F at 3.14 Å]. Sr4 has 9 F (7 at 2.43 to 2.60 and 2 at 2.98 to 3.06 Å) [1 more F at 3.21 Å]. Sr5 has 10 F at 2.47 to 3.21 Å [2 more F at 3.42 to 3.47 Å]. Sr6 has 10 F at 2.41 to 2.92 Å. Mg1, Mg2, Mg3, Mg4, Mg5 and Mg6 have 6 F at 1.92 to 2.05 Å [MgF₆ octahedron, angles 77 to 102°]. F1, F2, F3, F4, F5, F6, F7, F8 and F9 have 1 Mg at 1.99 to 2.04 Å and 3 Sr at 2.43 to 2.64 Å. F10 has 1 Mg at 1.96 Å and 3 Sr (1 at 2.43, 1 at 2.47 and 1 at 2.98 Å). F11 and F12 have 1 Mg at 1.92 Å and 2 Sr at 2.37 to 2.43 Å. F13 and F14 have 2 Mg at 1.98 to 2.02 Å (153 to 157° apart) and 2 Sr (1 at 2.52 to 2.53 and 1 at 2.95 to 3.06 Å). F15, F18, F22 and F24 have 2 Mg at 1.95 to 2.00 Å (136 to 156° apart) and 1 Sr at 2.46 to 2.70 Å. F16 has 2 Mg at 1.99 and 2.00 Å (160° apart) and 3 Sr (1 at 2.66 and 2 at 3.21 Å). F17, F19, F20, F21 and F23 have 2 Mg at 1.93 to 2.05 Å (133 to 153° apart) and 2 Sr at 2.59 to 2.92 Å. The shortest Sr–Mg distance is 3.30 Å, Mg–Mg 3.67 Å and Sr–Sr 3.87 Å.", "Formation energy: −3.723 eV per atom, from fcc Sr (space group Fm-3m), hcp Mg (space group P6_3/mmc) and F₂ molecules.", "Magnetism: no moments survive from a start with parallel spins.", "Band gap (PBEsol): 6.78 eV, direct, at Γ."]}, "run_times": {"this_calculation": ["The learned potential PET-MAD, first guess at the structure, which DFT may not use (72 atoms): 14 s on 4 vCPUs (Intel Xeon).", "PBEsol single point, 2 runs (72 atoms): 39 s (12 k-points, spin-polarised) and 44 s (48 k-points) on 16 vCPUs (AMD EPYC).", "PBEsol relaxation (72 atoms, 12 k-points, 5 steps): 30 s on 16 vCPUs (AMD EPYC).", "PBEsol single point with band energies, 2 runs (72 atoms, 12 k-points): 30 s (bands at 5 k-points) and 3.8 min (bands at 42 k-points) on 16 vCPUs.", "Together these used 99 vCPU-minutes."]}}